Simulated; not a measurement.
{"formula": "LaRuGe", "space_group": "I4/mmm", "property": "orbital make-up of the electronic states", "method": {"name": "r²SCAN, with Löwdin's projections of the states", "program": "our DFT code", "known_error": "In our tests on 61 crystals, our DFT code and VASP agreed within 0.05 eV on a centre and 1 point on a share nine times in ten, but another choice of orbitals often changes a share by 10 to 60% of itself, and typically moves a centre by 0.1 eV, or by 0.3 for an early metal's d and 0.7 for a metal's p."}, "notes": ["Our DFT code projects the states on free atoms' orbitals, made orthogonal by Löwdin's method, and our own script averages over energy, so counts and shares are approximate.", "A shell's centre is the mean energy of the middle 80% of its filled states, over all its element's atoms, and its marks are the means around their 10% and 90% points. Its count includes its share of the bonds, so a formally empty shell has one too.", "Energies are from the Fermi level, and states are counted down to −12 eV, or −17 for La 5d, Ge 4s and Ge 4p. A shell may have gaps between its marks, so its centre is a mean and needn't be a level. Weight in a distant band can pull a mark far out, and the centre too.", "Densities of states are of both spins, and are converged to about 5%, except beside narrow peaks and in dips. Those at the Fermi level are averaged over about 0.1 eV, so beside a steep edge they take in its tail.", "The rest of the states lies in shells that aren't named, such as most elements' outer s, or in no orbital, as between the atoms. Most metals' empty p shells aren't projected on, so their neighbours' counts and shares take in part of that weight.", "The d shell of La is wide enough to take in part of the neighbours' states, so its weight in the filled states and at the Fermi level can be too high.", "The f shell of La is empty in the free atom, so its count is mixed in from other states, and its weight in the filled states and at the Fermi level depends much on the projection."], "structure": {"cell": {"a": 4.334, "c": 14.327}, "sites": [["La", "4e", 0, 0, 0.1446], ["Ru", "4c", 0, 0.5, 0], ["Ge", "4e", 0, 0, 0.3998]], "relaxed_in": "r²SCAN", "starting_structure": "a calculated one from the Alexandria database"}, "values": {"filled_shells": {"La 5d": {"electrons_per_atom": 2.1, "centre_eV": -2.4, "lower_mark_eV": -6.4, "upper_mark_eV": -0.8}, "La 4f": {"electrons_per_atom": 0.2, "centre_eV": -1.88, "lower_mark_eV": -4.1, "upper_mark_eV": -0.7}, "Ru 4d": {"electrons_per_atom": 7.3, "centre_eV": -2.33, "lower_mark_eV": -4.3, "upper_mark_eV": -1.1}, "Ge 4s": {"electrons_per_atom": 1.3, "centre_eV": -8.81, "lower_mark_eV": -10.2, "upper_mark_eV": -5.3}, "Ge 4p": {"electrons_per_atom": 2.8, "centre_eV": -2.86, "lower_mark_eV": -5.2, "upper_mark_eV": -0.9}}, "states_at_the_fermi_level_per_eV_per_atom": 0.3, "mean_states_per_eV_per_atom_in_ranges_from_the_fermi_level": {"−1.5 to 0 eV": 0.67, "−0.3 to 0 eV": 0.26, "0 to 0.3 eV": 0.41, "0 to 1.5 eV": 0.66}, "shares_at_the_fermi_level_percent": {"Ge 4p": 31, "La 5d": 28, "Ru 4d": 22, "La 4f": 3, "Ge 4s": 2, "the rest": 14}, "states_at_the_fermi_level_per_eV_per_atom_of_its_element": {"La 5d": 0.25, "La 4f": 0.025, "Ru 4d": 0.19, "Ge 4s": 0.021, "Ge 4p": 0.27}}, "ground_state": {"method": "r²SCAN", "program": "our DFT code", "energy_above_hull_meV_per_atom": 0, "magnetic_order": "none"}, "notes_on_the_results": {"notes": ["Within 1.5 eV of the Fermi level the density of states, per eV and atom and averaged over about 0.1 eV, is highest (1.85) at the lower end of that range. Within 1.5 eV of the Fermi level it is lowest (0.24) at −0.10 eV."]}, "run_times": {"this_property": ["Our DFT code, r²SCAN single point with density of states (6 atoms, 9×9×9 k-mesh, 16×16×16 k-mesh for the density of states): 23 s on 16 vCPUs (Intel Xeon)."]}}